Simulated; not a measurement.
{"formula": "K2CaYbBi2", "space_group": "P-4m2", "property": "band gap under pressure", "method": {"name": "r²SCAN+rVV10, from cells of slightly less and more volume with the shape and atoms relaxed, at 0 K", "program": "dft", "known_error": "In our tests of r²SCAN on nine mostly stiff crystals without moments, the gap's dE/d ln V was on average 1.0 eV from the measured one and its dE/dP 7 meV per GPa, though a soft crystal's error per GPa can be many times that."}, "notes": ["The remaining notes are on the crystal's structure and ground state.", "r²SCAN binds trivalent Yb too weakly, by about 0.6 eV for each Yb atom beyond its usual error, and divalent YbCl₂ by 0.4, in our tests against measurement.", "r²SCAN puts ytterbium's filled 4f states too high, so the real gap may be much wider than r²SCAN's.", "With spin–orbit coupling a gap in r²SCAN+rVV10 is usually too narrow, so it needn't be nearer the real one than the gap without."], "caution": "Some of these results are doubtful; see the notes after them.", "values": {"gap_slope_with_pressure_meV_per_GPa": 74.1, "gap_slope_with_log_volume_eV": -1.41, "least_direct_gap_slope_with_log_volume_eV": -1.52, "hydrostatic_bulk_modulus_GPa": 19.0}, "structure": {"cell": {"a": 5.319, "c": 8.406}, "sites": [["K", "2g", 0, 0.5, 0.3648], ["Ca", "1a", 0, 0, 0], ["Yb", "1b", 0.5, 0.5, 0], ["Bi", "2g", 0, 0.5, 0.7898]], "relaxed_in": "r²SCAN+rVV10", "starting_structure": "a calculated one from the Open Quantum Materials Database"}, "ground_state": {"method": "r²SCAN+rVV10", "program": "dft", "energy_above_hull_meV_per_atom": 7, "band_gap_eV": 0.16, "band_gap_with_spin_orbit_eV": 0.0, "magnetic_order": "none"}, "notes_on_the_results": {"notes": ["With 1% less and more volume (steps of 0.01 in ln V), and the shape and atoms relaxed, the pressure changes by +0.19 and −0.19 GPa, which is a bulk modulus of 19.0 GPa. Each 1% of volume changes a by 0.36% and c by 0.28%.", "The r²SCAN+rVV10 gap changes by +15 meV when squeezed and by −14 meV when stretched, so dE/d ln V is −1.41 eV and dE/dP is 74.1 meV per GPa.", "The least direct gap changes by +16 meV when squeezed and by −15 meV when stretched, so its dE/d ln V is −1.52 eV and its dE/dP is 80.0 meV per GPa.", "Spin–orbit coupling closes the gap in r²SCAN+rVV10, so these values, which leave it out, may be far off.", "The remaining notes are on the crystal's structure and ground state.", "Spin–orbit coupling takes the ground state's density of states at the Fermi level from 0.00 to 2.48 per eV per atom."]}, "run_times": {"this_property": ["r²SCAN+rVV10 relaxation in a fixed cell, 5 runs (6 atoms, 150 k-points): from 31 s (1 step) to 2.4 min (3 steps) on 4 vCPUs (Intel Xeon), summing to 6.0 min.", "r²SCAN+rVV10 single point with band energies, 3 runs (6 atoms, bands at 80 k-points): from 91 s (100 k-points) to 92 s (96 k-points) on 4 vCPUs (Intel Xeon), summing to 4.6 min.", "Together these used 42 vCPU-minutes."]}}